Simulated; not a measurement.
{"formula": "BaAu2SnSe4", "space_group": "I222", "property": "Raman spectrum", "method": {"name": "harmonic modes at Γ, from force constants by displacements in r²SCAN+rVV10, and Born charges and Raman tensors by perturbation theory in r²SCAN, with Placzek's formula for a powder's areas at 532 nm and 300 K, off resonance", "program": "The DFT code, with our own scripts for the modes, their symmetries and their areas", "known_error": "In our tests on 40 insulators, half of 110 measured Raman lines were met within 1.4%, and nine in ten within 7%; the line of largest area was the one that is measured strongest in 8 of 10 crystals (whose spectra we took from memory), and no efficiency was set against a measured one."}, "notes": ["Strongest means of largest area. Widths aren't calculated, and a narrow line may stand taller.", "Only a few kinds of bond are examined in naming a mode's motion, so it may also stretch others.", "Stability away from Γ wasn't calculated.", "The values leave out spin–orbit coupling."], "caution": "Some of these results are doubtful; see the notes after them.", "structure": {"cell": {"a": 6.83, "b": 8.052, "c": 8.375}, "sites": [["Ba", "2a", 0, 0, 0], ["Au", "4j", 0, 0.5, 0.1757], ["Sn", "2c", 0, 0, 0.5], ["Se", "8k", 0.2136, 0.1829, 0.3209]], "relaxed_in": "r²SCAN+rVV10", "starting_structure": "a calculated one, made by putting other elements into a structure from the Materials Project or the Crystallography Open Database and relaxing it with the learned potential PET-OMat"}, "values": {"lines_allowed_by_symmetry": 21, "strongest_line_cm-1": 179, "strongest_line_percent_of_area": 44, "strongest_line_efficiency_1e-9_per_cm_per_sr": 11000, "total_efficiency_1e-9_per_cm_per_sr": 24000, "lines": [{"frequency_cm-1": 29, "symmetry": "B3", "area_percent_of_strongest": null, "kinetic_energy_and_motion": "Ba 57%, Se 29%"}, {"frequency_cm-1": 31, "symmetry": "B2", "area_percent_of_strongest": null, "kinetic_energy_and_motion": "Ba 47%, Au 27%, Se 25%"}, {"frequency_cm-1": 49, "symmetry": "B3", "area_percent_of_strongest": null, "kinetic_energy_and_motion": "Au 89%"}, {"frequency_cm-1": 54, "symmetry": "B1", "area_percent_of_strongest": 6, "kinetic_energy_and_motion": "Au 56%, Ba 26%"}, {"frequency_cm-1": 55, "symmetry": "B2", "area_percent_of_strongest": 10, "kinetic_energy_and_motion": "Sn 37%, Se 36%"}, {"frequency_cm-1": 62, "symmetry": "B2", "area_percent_of_strongest": 8, "kinetic_energy_and_motion": "Au 81%"}, {"frequency_cm-1": 74, "symmetry": "A", "area_percent_of_strongest": 8, "kinetic_energy_and_motion": "Au 98%"}, {"frequency_cm-1": 83, "symmetry": "B1", "area_percent_of_strongest": "<1", "kinetic_energy_and_motion": "Ba 35%, Sn 32%, Se 30%"}, {"frequency_cm-1": 91, "symmetry": "B3", "area_percent_of_strongest": 5, "kinetic_energy_and_motion": "Sn 46%, Se 38%, Au 16%"}, {"frequency_cm-1": 99, "symmetry": "B3", "area_percent_of_strongest": "<1", "kinetic_energy_and_motion": "Se 75%, Ba 23%"}, {"frequency_cm-1": 103, "symmetry": "B2", "area_percent_of_strongest": "<1", "kinetic_energy_and_motion": "Se 76%, Ba 24%"}, {"frequency_cm-1": 109, "symmetry": "A", "area_percent_of_strongest": 2, "kinetic_energy_and_motion": "Se 98%"}, {"frequency_cm-1": 126, "symmetry": "B1", "area_percent_of_strongest": 2, "kinetic_energy_and_motion": "Se 70%, Ba 24%"}, {"frequency_cm-1": 179, "symmetry": "A", "area_percent_of_strongest": 100, "kinetic_energy_and_motion": "Se 100%; stretches Au–Se"}, {"frequency_cm-1": 184, "symmetry": "A", "area_percent_of_strongest": 58, "kinetic_energy_and_motion": "Se 100%; stretches Sn–Se"}, {"frequency_cm-1": 188, "symmetry": "B1", "area_percent_of_strongest": 14, "kinetic_energy_and_motion": "Se 99%; stretches Au–Se"}, {"frequency_cm-1": 213, "symmetry": "B3", "area_percent_of_strongest": "<1", "kinetic_energy_and_motion": "Se 58%, Au 29%; stretches Au–Se"}, {"frequency_cm-1": 220, "symmetry": "B2", "area_percent_of_strongest": 3, "kinetic_energy_and_motion": "Se 57%, Au 34%; stretches Au–Se"}, {"frequency_cm-1": 228, "symmetry": "B2", "area_percent_of_strongest": 3, "kinetic_energy_and_motion": "Se 59%, Sn 36%; stretches Sn–Se"}, {"frequency_cm-1": 229, "symmetry": "B3", "area_percent_of_strongest": 4, "kinetic_energy_and_motion": "Se 63%, Sn 26%; stretches Sn–Se"}, {"frequency_cm-1": 233, "symmetry": "B1", "area_percent_of_strongest": 1, "kinetic_energy_and_motion": "Se 55%, Sn 45%; stretches Sn–Se"}], "optical_modes_by_where_symmetry_allows_them": {"Raman": "4A", "Raman and infrared": "5B1 + 6B2 + 6B3"}, "mean_electronic_permittivity": 7.44}, "ground_state": {"method": "r²SCAN+rVV10", "program": "dft", "energy_above_hull_meV_per_atom": 22, "magnetic_order": "none"}, "notes_on_the_results": {"notes": ["Its lines under 50 cm⁻¹ aren't counted among the strongest, in the shares or in the efficiencies. They lie close to the laser's own line, and their areas go nearly as the inverse square of an unsure frequency. As calculated, and in percent of the strongest line above 50 cm⁻¹, those areas are 7 at 29, 4 at 31 and 56 at 49 cm⁻¹.", "In the vibration at 179 cm⁻¹, with the largest move of an atom taken as 0.1 Å, the first-order changes of length include +0.09 Å for Au–Se (2.45 Å long), +0.04 Å for Sn–Se (2.56 Å long) and −0.02 to −0.01 Å for Ba–Se (3.39 to 3.55 Å long).", "With a least direct gap of only 0.81 eV in r²SCAN+rVV10, the Raman strengths are rough, and in our test a gap of 1.2 eV gave ZnO the wrong strongest line. They grow fast as a gap narrows, so any error in the gap shows in them, and a laser of 2.33 eV that is near the real gap, or above it, gives other strengths, by resonance.", "Polar modes are given at their transverse frequencies, with only the Raman area that is scattered within about 15 cm⁻¹ of those. Their longitudinal and oblique waves scatter at other frequencies, up to 241 cm⁻¹, and are left out of the lines, the total and the shares.", "The remaining notes are on the crystal's structure and ground state.", "The crystal lies 22 meV per atom above another structure of this formula, one built by analogy with a form of BaAu₂SnS₄, in space group C222_1.", "At its size, the gap in r²SCAN+rVV10 is typically 20 to 40% too narrow, by our tests, and can be under half the real one."]}, "run_times": {"this_property": ["r²SCAN+rVV10 finite-difference Γ-point phonons with their ground state (8 atoms, 108 k-points): 45 s on 16 vCPUs (AMD EPYC).", "r²SCAN DFPT permittivity and Born charges with their ground state (8 atoms, 108 k-points, further k-points of its own for the field's response): 33 s on 16 vCPUs (AMD EPYC).", "r²SCAN DFPT Raman tensors and χ⁽²⁾ with their ground state (8 atoms, 4×4×4 k-mesh, 7×7×7 k-mesh for the density and further k-points of its own for the field's response): 3.9 min on 16 vCPUs (AMD EPYC).", "Together these used 82 vCPU-minutes."]}}